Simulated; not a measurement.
{"step": "cyclo[CH2CH2CH2CH2CH2CH2CH2CH]* → cyclo[CH2CH2CH2CH2CH2CH2CHCH]* + H*", "face": "θ-CuAl₂(101)", "about": "Part of a network of reactions for the thermal atomic layer deposition of CuAl2 on itself. The slab was cut from the crystal at rev-vdW-DF2's lattice (a = 6.044, c = 4.870 Å), and is 6.3 Å thick, with its lowest 42% of atoms held and Al and Cu outermost. In rev-vdW-DF2 its surface energy is 20% above that of the lowest face that was tried, (001), at chemical potentials midway between those of the film's equilibria with its two neighbouring solids. In rev-vdW-DF2's tests of this slab with Cl, CO and an adatom, a finer k-mesh than the energies' moved an energy of adsorption by up to 0.03 eV (2.5%), a wider cell (where the site was the same) by 0.01 eV (1.1%), and more held layers by 0.11 eV (10.4%), where the percentages are of those energies' mean size. By rev-vdW-DF2's static energies this ending would take up more Al even at the film's Al-poor limit, so a lone fragment here binds to a face that would probably be partly covered. The film is taken to be this form of the crystal, though it may grow in another, or be amorphous.", "method": "Plane-wave PAW DFT in our DFT code. rev-vdW-DF2 made the structures and vibrations, from starts that learned potentials proposed, and r²SCAN+rVV10, optB88-vdW and RPBE are single points on those structures. optB88-vdW is close kin to rev-vdW-DF2, so their agreement shows little, and RPBE has no dispersion, so it binds large fragments too weakly. A star marks what is adsorbed. Each fragment is alone in its cell on a clean face, where a film that grows is crowded and rough. Energies are electronic, with no zero-point energy unless they say so. The slab is Al48Cu24, with its lowest 30 atoms held, in a cell of 1.41 nm² by 25 Å, with a dipole correction. Its k-mesh is 2×2 shifted for structures and 3×3 shifted for energies, which are extrapolated from a Gaussian smearing of 0.2 eV. Each energy had a search for lower electronic states. rev-vdW-DF2's also tested for a magnet, and the other methods have spin only where it found one. Wavenumbers are with the slab held still, so by the reduced mass the stretch of a bond to one of its atoms is too low, by up to about half where that atom is much the lighter. Reactants and products are each at their lowest found, and apart, from runs that aren't among those timed here. Atoms count as bonded within 1.22 times the sum of their covalent radii plus 0.1 Å, and hollows of different stacking aren't told apart.", "search": "The learned potential PET-MAD began 18 scans and 40 guesses with the bonds half made, and refined the lowest, which it also tried at 24 other places. Another learned potential climbed from 32 copies of the lowest tops. DFT tried 4 of the lowest paths, and a lower one may exist. Moves between sites and conformers are taken to be faster than the step. One calculator jumped between all these structures, which is the likely cause of any warning on its trajectory's energy.", "known_errors": ["Against 15 barriers of small molecules on Ru, Rh, Ir and NiAl, derived from measurements (three are those of functionals that match molecular beams, one of them RPBE), the mean absolute error was 0.41 eV (46% of the mean size) in rev-vdW-DF2, 0.50 (55%) in r²SCAN+rVV10, 0.35 (39%) in optB88-vdW and 0.16 (18%) in RPBE. On average rev-vdW-DF2 put the 7 from the gas 0.56 eV (77%) too low, the 5 splittings on the surface 0.29 eV (31%) too low and the 3 recombinations 0.28 eV (22%) too high. In rev-vdW-DF2, 29 differences between them of over 0.2 eV (0.87 on average) were 58% off, and 86% had the right sign. So rev-vdW-DF2 missed our pass mark (0.2 eV and 25%, with differences under 50% off and 85% right in sign). RPBE met it. Trends between faces are barely tested. No measured case had a halogen, a precursor or a large ligand, or was on Mo or a silicide.", "A random 162 steps were searched again on PET-MAD alone, about three times as hard and from another seed. In rev-vdW-DF2 its top was over 0.1 eV lower (about 14% of a typical barrier) in 24, and that much higher in 11. Only 10 of the lower ones were converged saddles that lead to the products, and those were at most 0.5 eV lower.", "As a test of the program alone, VASP made r²SCAN+rVV10 single points on the same structures for 1099 steps of smaller fragments without spin. Its barriers differed from our DFT code's by a mean 0.004 eV (0.6% of their mean size), and by at most 0.03."], "outcome": "The top is a saddle that was converged on DFT's forces, with a negative curvature along its mode. DFT relaxations from its two sides gave the structures before and after it. Those could stop at 0.05 eV/Å, so either may be a shelf and no true minimum.", "top_above_the_reactants_eV": {"rev-vdW-DF2": 1.14, "r²SCAN+rVV10": 1.18, "optB88-vdW": 1.19, "RPBE": 1.09, "range": "0.10 eV, 9% of their mean size (0.05 eV without RPBE)"}, "reaction_energy_eV": {"rev-vdW-DF2": 0.51, "r²SCAN+rVV10": 0.48, "optB88-vdW": 0.53, "RPBE": 0.31, "range": "0.22 eV, 48% of their mean size (0.05 eV without RPBE)", "signs": "agree"}, "rates": {"about": "By transition-state theory, at kT/h over the highest in free energy of the top and the two sides, with no tunnelling, diffusion or count of equivalent paths. Where two fragments meet, a constant is per site, and is to be multiplied by both coverages. The adsorbate's atoms vibrate harmonically on a rigid slab, with imaginary modes and those under 50 cm⁻¹ raised to that, which understates the entropy of what is loosely bound.", "°C": [200, 300, 400], "forward": {"rev-vdW-DF2_zero_point_change_to_the_top_eV": -0.18, "rev-vdW-DF2_prefactor_over_the_top_at_300_°C_per_s": "7.7e+12", "log10_rate_constant_per_s": {"rev-vdW-DF2": [2.6, 4.5, 5.8], "r²SCAN+rVV10": [2.1, 4.1, 5.5], "optB88-vdW": [2.1, 4.0, 5.4], "RPBE": [3.1, 4.8, 6.1], "range": [1.0, 0.8, 0.7], "range_without_RPBE": [0.5, 0.5, 0.4]}}, "backward": {"rev-vdW-DF2_zero_point_change_to_the_top_eV": -0.06, "rev-vdW-DF2_prefactor_over_the_top_at_300_°C_per_s": "1.2e+12", "log10_rate_constant_per_s": {"rev-vdW-DF2": [6.0, 7.1, 7.9], "r²SCAN+rVV10": [5.2, 6.4, 7.3], "optB88-vdW": [5.7, 6.8, 7.6], "RPBE": [4.4, 5.7, 6.7], "range": [1.6, 1.4, 1.2], "range_without_RPBE": [0.8, 0.7, 0.6]}}}, "in_rev-vdW-DF2": {"apart": {"cyclo[CH2CH2CH2CH2CH2CH2CH2CH]*": "C to 1 Al", "cyclo[CH2CH2CH2CH2CH2CH2CHCH]*": "no bond to the slab", "H*": "H to 1 Al and 1 Cu"}, "along_the_path": {"before": {"eV_against_the_top_on_the_structures_mesh": -1.07, "parting_C3–H5_Å": 1.11, "bonded": "C to 1 Al"}, "top": {"eV_against_the_top_on_the_structures_mesh": 0.0, "parting_C3–H5_Å": 1.73, "bonded": "C to 1 Al; H to 1 Al and 1 Cu"}, "after": {"eV_against_the_top_on_the_structures_mesh": -0.35, "parting_C3–H5_Å": 2.94, "bonded": "H to 1 Al and 1 Cu"}}, "at_the_top": {"bonds_to_the_slab_Å": {"C1–Al(s)": [2.11], "H5–Cu(s)": [1.74], "H5–Al(s)": [1.99]}, "own_bonds_Å": {"C1–C3": 1.43, "C3–C6": 1.5, "C6–C9": 1.55, "C9–C12": 1.53, "C12–C15": 1.54, "C15–C18": 1.53, "C1–C21": 1.53, "C18–C21": 1.54}, "bader_charge_e": -0.77, "bader_charges_e": {"C1": -0.48, "C3": -0.06, "C6": 0.05, "C9": 0.05, "C12": 0.04, "C15": 0.04, "C18": 0.05, "C21": 0.04}, "work_function_eV": {"clean": 4.6, "with_it": 4.0}, "d_band_centre_of_the_bonded_atoms_when_clean_eV": -3.3, "largest_move_of_a_slab_atom_Å": 0.15, "wavenumbers_cm-1": "727i 36 41 53 105 112 137 184 226 241 296 348 414 444 492 509 545 716 747 768 792 809 846 859 873 905 957 965 971 1005 1047 1073 1081 1103 1114 1156 1188 1202 1227 1239 1270 1284 1301 1323 1324 1337 1344 1349 1393 1418 1429 1432 1436 1442 1450 2905 2915 2917 2918 2920 2924 2929 2946 2954 2957 2962 2969 2972 2995", "structure_Å": "C1 0.00 0.00 1.98; H2 1.08 -0.18 1.85; C3 -0.30 1.38 2.23; H4 0.54 2.09 2.11; H5 -0.98 2.01 0.77; C6 -1.42 1.87 3.09; H7 -2.32 1.24 2.97; H8 -1.71 2.88 2.75; C9 -1.06 1.98 4.59; H10 -0.14 2.58 4.70; H11 -1.87 2.56 5.07; C12 -0.89 0.66 5.36; H13 -0.83 0.92 6.43; H14 -1.81 0.05 5.25; C15 0.34 -0.18 4.98; H16 1.08 0.47 4.47; H17 0.84 -0.53 5.89; C18 0.05 -1.40 4.10; H19 -0.55 -2.13 4.67; H20 1.00 -1.90 3.86; C21 -0.69 -1.10 2.79; H22 -1.74 -0.81 2.99; H23 -0.75 -2.04 2.21; Al(s) -0.64 -0.22 -0.02; Al(s) -0.27 3.17 -0.68; Cu(s) -2.29 1.65 -0.32"}}, "run_times": ["a search for a fragment's poses with the learned potential PET-MAD (95 atoms): 582 s on 16 vCPUs (AMD EPYC).", "a search for a step's saddles with the learned potential PET-MAD (95 atoms): 896 s on 16 vCPUs (AMD EPYC).", "rev-vdW-DF2 search for a saddle and its ends in our DFT code, with the learned potential PET-MAD choosing the steps, 2 runs (95 atoms): 737 to 2,163 s each on 16 vCPUs (Intel Xeon).", "rev-vdW-DF2 relaxation of a slab in our DFT code (72 atoms): 53 s on 16 vCPUs (Intel Xeon).", "rev-vdW-DF2 single point on a slab in our DFT code, with a search for lower electronic states, 3 runs (72 to 95 atoms): 18 to 500 s each on 16 vCPUs (AMD EPYC, Intel Xeon).", "r²SCAN+rVV10 single point on a slab in our DFT code, with a search for lower electronic states, 2 runs (72 to 95 atoms): 205 to 322 s each on 16 vCPUs (AMD EPYC, Intel Xeon).", "optB88-vdW single point on a slab in our DFT code, with a search for lower electronic states, 2 runs (72 to 95 atoms): 32 to 97 s each on 16 vCPUs (Intel Xeon).", "RPBE single point on a slab in our DFT code, with a search for lower electronic states, 2 runs (72 to 95 atoms): 27 to 45 s each on 16 vCPUs (AMD EPYC).", "searches for saddles and their ends with a learned potential, and not DFT (95 atoms): 8 s on one shared H100.", "rev-vdW-DF2 force constants of an adsorbate by finite differences in our DFT code, 4 runs (95 atoms): 400 to 1,062 s each on 16 vCPUs (AMD EPYC, Intel Xeon)."]}